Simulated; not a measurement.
{"formula": "CaAl2", "space_group": "Fd-3m", "property": "an error bar on a formation energy", "method": {"name": "BEEF-vdW's ensemble, starting from the crystal as relaxed in r²SCAN", "program": "VASP 6.6.1", "settings": {"compare": "elements"}, "run_in": "BEEF-vdW", "as_run": ["Energies in BEEF-vdW, by VASP. Each spread is one standard deviation over its ensemble of functionals, with the structures and densities held.", "The crystal was relaxed again in BEEF-vdW, and its volume grew by 0.3%."], "by_quantity": ["formation energy: BEEF-vdW, with its ensemble's spread"], "in_general": "The crystal, its elements and competing phases are relaxed in BEEF-vdW, a trained functional with an ensemble of variants (Wellendorff et al., 2012). Of our 124 nonmagnetic compounds, 65% had a measured enthalpy within one spread. BEEF-vdW's formation enthalpies were 0.18 eV per atom too shallow for insulators, 0.12 for carbides, nitrides and borides, and about right for intermetallics. The spread misses errors that all variants share, as in NiO. VASP gives the energies, their parts, forces and stresses, and ASE makes the ensemble's members from the parts. Our own scripts step the structures to their minima, take differences between phases, and work out the members' spread and shares."}, "notes": ["Energies in BEEF-vdW, by VASP. Each spread is one standard deviation over its ensemble of functionals, with the structures and densities held.", "It wasn't set against any competing phase."], "structure": {"origin_choice": 2, "cell": {"a": 7.983}, "sites": [["Ca", "8a", 0.125, 0.125, 0.125], ["Al", "16d", 0.5, 0.5, 0.5]], "relaxed_in": "r²SCAN", "starting_structure": "a measured one from the Crystallography Open Database"}, "values": {"formation_energy_in_BEEF-vdW_in_eV_per_atom": -0.319, "spread_of_the_formation_energy_over_BEEF-vdW's_ensemble_in_eV_per_atom": 0.104}, "notes_on_the_results": {"notes": ["The crystal was relaxed again in BEEF-vdW, and its volume grew by 0.3%.", "Formation energy: −0.319 eV per atom, with a spread of 0.104, from fcc Ca (space group Fm-3m) and fcc Al (space group Fm-3m)."], "on_the_method": {"uncertainty_of_the_calculation": {"formation energy": "0.1 eV per atom"}}}, "run_times": {"this_calculation": ["VASP, BEEF-vdW single point, 2 runs (6 atoms): 12 s (4×4×4 k-mesh, light settings) and 20 s (7×7×7 k-mesh) on 16 vCPUs (AMD EPYC).", "The learned potential PET-OMat, finite-difference Hessian to precondition DFT's relaxation (6 atoms): 8 s on 4 vCPUs (AMD EPYC).", "VASP, BEEF-vdW relaxation (6 atoms, 6×6×6 k-mesh, 3 steps): 41 s on 16 vCPUs (AMD EPYC).", "VASP, BEEF-vdW single point with its error ensemble, 3 runs: from 15 s (1 atom, 14×14×14 k-mesh) to 21 s (6 atoms, 7×7×7 k-mesh) on 16 vCPUs (AMD EPYC), summing to 52 s.", "Together these used 34 vCPU-minutes."]}}